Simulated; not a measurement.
{"formula": "K3NaMnCl6", "space_group": "R-3c", "property": "dielectric response", "method": {"name": "r²SCAN+U+rVV10 (U = 1.7 eV on Mn) finite displacements for the vibrations and the Born charges, by forces and Berry phases, and HSE06 perturbation theory for the electronic permittivity, at 0 K, in its magnetic order", "program": "dft", "known_error": "In our tests of this method on magnetic insulators in which HSE06 gave a value, most of them with a U, the electronic permittivity was typically 5% from the measured one (12 crystals, whose mean errors reached 10%), and the static one typically 7% (15, many measured at room temperature, whose mean errors reached 21%)."}, "notes": ["Perturbation theory here doesn't take r²SCAN with spin, so the electronic permittivity is HSE06's, on the same structure.", "The indices and the reflectance, at normal incidence, hold well below the gap and above the vibrations, and the polarisability is by Clausius and Mossotti's relation.", "Tensors have x along a and y in the plane of a and b, and a Born tensor is that of the atom at its site's listed position, with a row for each direction of the field.", "The listed frequencies are harmonic, at Γ and transverse, with each degenerate set given once. Stability away from Γ wasn't calculated.", "The remaining notes are on the crystal's structure and ground state.", "In our tests on five chlorides and bromides, the gap in r²SCAN with a U was up to 1.5 eV too narrow.", "r²SCAN+U+rVV10 can choose the wrong magnetic order, or give one to a crystal that really has none."], "caution": "The crystal's structure or ground state is in some doubt; see the notes after the results.", "structure": {"cell": {"a": 11.932, "c": 13.778}, "sites": [["K", "18e", 0.3793, 0, 0.25], ["Na", "6a", 0, 0, 0.25], ["Mn", "6b", 0, 0, 0], ["Cl", "36f", 0.0282, 0.1834, 0.3898]], "relaxed_in": "r²SCAN+U+rVV10 (U = 1.7 eV on Mn)", "starting_structure": "a measured one from the Crystallography Open Database"}, "values": {"static_permittivity": 5.71, "electronic_permittivity": 2.54, "ionic_permittivity": 3.16, "refractive_index": 1.59, "principal_refractive_indices": [1.594, 1.594, 1.594], "birefringence": 0.0, "reflectance_below_the_gap": 0.052, "electronic_polarisability_Å3_per_formula_unit": 22.9, "static_permittivity_tensor": [[5.85, 0, 0], [0, 5.85, 0], [0, 0, 5.42]], "electronic_permittivity_tensor": [[2.54, 0, 0], [0, 2.54, 0], [0, 0, 2.54]], "born_charges_e": [{"site": "K", "mean": 1.18, "tensor": [[1.18, 0, 0], [0, 1.28, 0.12], [0, 0.1, 1.09]]}, {"site": "Na", "mean": 1.05, "tensor": [[0.9, 0, 0], [0, 0.9, 0], [0, 0, 1.35]]}, {"site": "Mn", "mean": 2.18, "tensor": [[2.14, 0.03, 0], [-0.03, 2.14, 0], [0, 0, 2.26]]}, {"site": "Cl", "mean": -1.13, "tensor": [[-1.0, 0.16, -0.1], [0.14, -1.24, 0.21], [-0.11, 0.22, -1.14]]}], "infrared_active_frequencies_cm-1": [79, 84, 92, 109, 111, 112, 128, 129, 135, 153, 157, 166, 172, 184, 207, 222, 232], "permittivity_that_each_adds": [0.01, 0.03, 0.0, 0.19, 0.05, 0.03, 0.06, 0.43, 0.79, 0.01, 0.0, 0.17, 0.34, 0.63, 0.12, 0.27, 0.02], "other_optical_frequencies_cm-1": [61, 82, 87, 89, 94, 99, 103, 107, 108, 109, 116, 127, 132, 146, 148, 160, 168, 173, 175, 185, 195, 211, 228, 239, 242], "highest_polar_longitudinal_frequency_cm-1": 260}, "ground_state": {"method": "r²SCAN+U+rVV10", "program": "dft", "energy_above_hull_meV_per_atom": 0, "magnetic_order": "antiferromagnetic", "kind_of_order_is_decided_in_this_method": false}, "notes_on_the_results": {"notes": ["Of the 3.16 that the ions add to the mean permittivity, 0.79 comes from the vibration at 135 cm⁻¹ (kinetic energy 46% Cl and 44% K), 0.63 from that at 184 cm⁻¹ (54% Na and 35% Cl) and 0.43 from that at 129 cm⁻¹ (68% Cl and 25% K). The lowest vibration that adds 0.1 or more is at 109 cm⁻¹ (56% K and 38% Cl), and adds 0.19. The polar vibrations' mean frequency, weighted by what each adds and taken over inverse squares, is 148 cm⁻¹.", "The lowest optical vibration's kinetic energy is 55% Cl, 24% K and 21% Na, and the highest one's 99% Cl.", "The structure's symmetry forbids piezoelectricity.", "For comparison, the crystal was relaxed again and calculated wholly in PBEsol, with a U of 3.9 eV on Mn, without dispersion forces. Its volume there is 1.1% larger. Its gap on the k-mesh is then 4.28 eV. That gives a mean electronic permittivity of 2.70 and a static one of 6.79, with the lowest vibration at 57 cm⁻¹. That relaxation, and any run in PBEsol with phonons or Berry phases, count in this record's times, but not in its values.", "The remaining notes are on the crystal's structure and ground state.", "The magnetic order is undecided, since the lowest states are too close to rank with confidence.", "The gap depends on the order: in r²SCAN+U+rVV10 and on the same k-points, another state, with a net moment of 5.0 μB per formula unit, has a gap that is 0.17 eV narrower."]}, "run_times": {"this_property": ["r²SCAN+U+rVV10 finite-difference Γ-point phonons with their ground state (22 atoms, 3×3×3 k-mesh, spin-polarised): 6.3 min on 16 vCPUs (Intel Xeon).", "r²SCAN+U+rVV10 single point with Berry-phase polarisation, 13 runs (22 atoms, 3×3×3 k-mesh, spin-polarised): 14 to 42 s each on 16 vCPUs (Intel Xeon), summing to 6.3 min.", "HSE06 single point (22 atoms, 2×2×2 k-mesh, spin-polarised): 44 s on 16 vCPUs (Intel Xeon).", "HSE06 DFPT permittivity and Born charges with their ground state (22 atoms, 2×2×2 k-mesh, further k-points of its own for the field's response, spin-polarised): 4.7 min on 32 vCPUs (Intel Xeon).", "PBEsol+U single point (22 atoms, 3×3×3 k-mesh, spin-polarised): 15 s on 4 vCPUs (AMD EPYC).", "PBEsol+U single point (22 atoms, 80 k-points, spin-polarised): 13 s on 16 vCPUs (AMD EPYC).", "PBEsol+U relaxation (22 atoms, 3×3×3 k-mesh, spin-polarised, 4 steps): 9 s on 16 vCPUs (AMD EPYC).", "PBEsol+U single point with band energies, 2 runs (22 atoms, 80 k-points, spin-polarised): 10 s (bands at 25 k-points) and 21 s (bands at 34 k-points) on 16 vCPUs (AMD EPYC).", "PBEsol+U DFPT Γ-point phonons, permittivity and Born charges with their ground state (22 atoms, 3×3×3 k-mesh, further k-points of its own for the field's response, spin-polarised): 3.0 min on 16 vCPUs (Intel Xeon).", "Together these used 7.1 vCPU-hours."]}}